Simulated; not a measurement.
{"formula": "InPO4", "space_group": "Cmcm", "property": "relaxed structure and formation energy", "method": {"name": "r²SCAN", "program": "dft", "known_error": "On oxides and halides in our tests, it missed measured formation enthalpies by 0.07 eV per atom and volumes by 1% on average. Its competing phases and elements may have used any of our builds. Put on one zero, their energies agreed within 0.13 meV per atom in nine of ten, but about one magnetic run in fifty ended in another state."}, "notes": ["The hull is built from a list of measured and predicted phases of these elements, in the same method. Most of those were relaxed by a learned potential and then loosely by DFT, which in a few left the potential's cell as it was.", "A label such as O1 counts that element's sites, in the structure's order.", "A crystal with this formula and space group has been made, but this one began from another, predicted structure, and needn't have the same arrangement of atoms.", "The gap in r²SCAN is typically 20 to 30% too narrow, by our tests."], "values": {"formation_energy_eV_per_atom": -2.2, "energy_above_hull_meV_per_atom": 53, "cohesive_energy_eV_per_atom": 5.06, "band_gap_eV": 3.52, "gap_is_direct": false, "least_direct_gap_eV": 3.75, "density_g_per_cm3": 4.75, "volume_Å3_per_atom": 12.23, "magnetic_order": "none", "dimensions_of_bonding": 3, "is_polar": false, "nearest_neighbours_Å": {"P–O": 1.52, "In–O": 2.1}, "neighbours": {"In": "6 O (2 at 2.10, 2 at 2.11 and 2 at 2.32 Å)", "P": "4 O (2 at 1.52 and 2 at 1.56 Å)", "O1": "1 P at 1.56 Å and 2 In at 2.11 and 2.32 Å", "O2": "1 P at 1.52 Å and 1 In at 2.10 Å (P–O–In 133°)"}, "shortest_distances_of_other_pairs_Å": {"In–In": 3.49}, "lowest_mixture_of_other_formulas": [{"formula": "In4(P2O7)3", "space_group": "P2_1/c", "share_of_atoms": 0.861, "formation_energy_eV_per_atom": -2.249, "structure_is_from": "the Materials Project"}, {"formula": "In2O3", "space_group": "Ia-3", "share_of_atoms": 0.139, "formation_energy_eV_per_atom": -1.851, "structure_is_from": "the Materials Project"}], "energy_above_that_mixture_meV_per_atom": -7}, "measured": ["Measured: band gap 4.5 eV (orthorhombic).", "Measured: density 4.9 g/cm³ (orthorhombic, 298 K).", "Measured: density 4.828 g/cm³ (orthorhombic).", "Measured: volume 11.75 Å³/atom (diffraction)."], "structure": {"cell": {"a": 6.588, "b": 6.949, "c": 6.412}, "sites": [["In", "4c", 0, 0.0984, 0.25], ["P", "4c", 0, 0.6687, 0.25], ["O", "8f", 0, 0.1879, 0.5637], ["O", "8g", 0.1869, 0.5407, 0.25]], "relaxed_in": "r²SCAN", "before_relaxation": {"source": "a calculated one from the Alexandria database", "space_group": "Cmcm", "cell": {"a": 6.609, "b": 7.575, "c": 6.531}, "sites": [["In", "4c", 0, 0.0891, 0.25], ["P", "4c", 0, 0.6923, 0.25], ["O", "8f", 0, 0.1735, 0.5665], ["O", "8g", 0.1855, 0.5719, 0.25]]}}, "notes_on_the_results": {"notes": ["DFT reaches this structure both by itself and after a learned potential has taken the relaxation's first steps. No distortion of lower symmetry was looked for, except any that an order of spins or orbitals brings, so the crystal may be unstable against one.", "Through its 6 O, In shares edges with 2 In and 1 P, and corners with 4 P. Through its 4 O, P shares an edge with 1 In, and corners with 4 In.", "The formation energy is relative to tetragonal In, black P (measured enthalpies usually start from red P or else from white P, which lies higher) and O₂ molecules.", "The crystal lies 53 meV per atom above another structure of this formula, a measured one (COD 2310636) in space group Cmcm too but with its atoms arranged differently. That structure has a formation energy of −2.253 eV per atom and 12.2 Å³ per atom, and is listed with 12 atoms in its primitive cell. On its own mesh of k-points, that structure's gap is 3.3 eV in r²SCAN.", "No moments survive from a start with parallel spins.", "The band gap is indirect, from a point near k = (0, 1, 0.29) to Γ. The least direct gap lies at Γ. Here k is in the reciprocal axes of the conventional cell."]}, "run_times": {"relaxation_and_ground_state": ["The learned potential PET-MAD, first guess at the structure, which DFT may not use (12 atoms): 22 s on 4 vCPUs (AMD EPYC).", "r²SCAN single point, 3 runs (12 atoms): from 10 s (256 k-points) to 12 s (60 k-points, spin-polarised) on 4 vCPUs (AMD EPYC), summing to 33 s.", "r²SCAN relaxation, 3 runs (12 atoms): from 7 s (36 k-points, 2 steps) to 14 s (72 k-points, 8 steps) on 4 vCPUs (AMD EPYC), summing to 34 s.", "r²SCAN single point with band energies, 2 runs (12 atoms, 72 k-points): 8 s (bands at 19 k-points) and 13 s (bands at 100 k-points) on 4 vCPUs (AMD EPYC).", "Together these used 7.3 vCPU-minutes."]}}